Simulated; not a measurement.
{"title": "Ga(CH₃)₃(g) → Ga(CH₃)₂* + CH₃*, at two bonded surface atoms (bare Al and bare N) on AlN(10-10)", "sort": "dissociative adsorption", "process": "epitaxy on AlN from the vapour, or its doping, pretreatment or contamination", "equation": "Ga(CH₃)₃(g) → Ga(CH₃)₂* + CH₃*", "surface": "AlN(10-10): the unreconstructed m-plane. It is clean. The site is two bonded surface atoms (Al and N), which are bare. In the equation, * marks a group on the surface.", "molecules": ["trimethylgallium"], "series": [{"series": "dissociative adsorption, as the crystal changes (reaction: Ga(CH₃)₃(g) → Ga(CH₃)₂* + CH₃*; face: (10-10); cover of the other sites: none; site: two bonded surface atoms)", "what_changes": "the crystal", "here": "AlN, at two bonded surface atoms (bare Al and bare N)"}, {"series": "dissociative adsorption, as the face changes (reaction: Ga(CH₃)₃(g) → Ga(CH₃)₂* + CH₃*; crystal: AlN; cover of the other sites: none)", "what_changes": "the face", "here": "(10-10), at two bonded surface atoms (bare Al and bare N)"}, {"series": "dissociative adsorption, as the reaction changes (crystal: AlN; face: (10-10); cover of the other sites: none; at two bonded surface atoms (bare Al and bare N))", "what_changes": "the reaction", "here": "Ga(CH₃)₃(g) → Ga(CH₃)₂* + CH₃*"}, {"series": "dissociative adsorption, as the site changes (reaction: Ga(CH₃)₃(g) → Ga(CH₃)₂* + CH₃*; crystal: AlN; face: (10-10); cover of the other sites: none)", "what_changes": "the site", "here": "at two bonded surface atoms (bare Al and bare N)"}], "method": {"slab": "The slab has 6 atomic layers, and was built at the bulk's r²SCAN+rVV10 lattice constants. Its lowest two layers are held, as is the underside's ending of H. The top's reconstruction and cover were chosen, and weren't tested against others. For this record DFT relaxed all but the 48 held atoms of the slab's 112 (Al₄₈N₄₈H₁₆), in a periodic cell of 12.42 by 9.95 Å at 90° (1.23 nm²) that is 25 Å high.", "dft": "Plane-wave PAW DFT in our DFT code, with a cutoff of 510 eV (around which the plane waves fade out), a 2×2 mesh of k-points shifted from Γ by 0.5 and 0.5 of a step, Gaussian smearing of 0.02 eV and a dipole correction. Each gas is one molecule in a box, at the same cutoff. Structures were converged on r²SCAN+rVV10's own forces, to 0.03 eV/Å unless a doubt says otherwise, by our optimiser, in which a learned potential only chooses the next point. Each energy is then a single point with a search for lower electronic states, magnetic ones included. The values in HSE06-D3(BJ), rev-vdW-DF2, RPBE and ωB97M-V are such single points on r²SCAN+rVV10's structures, and not those methods' own minima or saddles. RPBE has no dispersion term, so can put a state that dispersion binds, as it does a large adsorbed molecule, far too high. The values on a finer k-mesh are single points on the same structures. VASP 6.6.1 repeated r²SCAN+rVV10's single points, with its own PAW datasets and a cutoff of 600 eV.", "search": "Paths were searched with the potential PET-MAD (PET-MAD-S 1.6, learned from r²SCAN without spin), with D3(BJ) added. From 2 choices of reacting atoms it relaxed 80 poses with the bonds half made, tried to climb from 16 of them to saddles, and drove the bonds from 10 other starts, and found 6 paths, repeats included. The choices were of these sorts: Ga(CH₃)₂ goes to the Al atom and CH₃ to the N atom; Ga(CH₃)₂ goes to the N atom and CH₃ to the Al atom. One of the lowest paths was then tried in DFT. A lower path, or another reaction altogether, may exist. Any barrier between the gas and the path's start wasn't searched for in DFT.", "zero_point_terms": "They are harmonic, from the vibrations of 19 atoms at and around the reacting bonds, with all the others held. Each is for r²SCAN+rVV10's own states, and needn't suit a method whose value is between others."}, "known_errors": ["This sort of step missed our check against measurements. Against 3 measured activation energies of hydrides' and HCl's sticking on Si(001) and Ge(001), with zero-point terms added and the lowest of our mechanisms for each, r²SCAN+rVV10 was off by 0.33 eV on average (98% of their mean size), and too low in each. On the same structures the error was 0.26 eV (77%) in HSE06-D3(BJ), 0.21 eV (62%) in rev-vdW-DF2, 0.19 eV (57%) in RPBE. An apparent activation energy of sticking is only a rough measure of the saddle's energy from the gas.", "In 94 random steps of this kind, a second search with two to four times the tries found a path more than 0.1 eV lower, or one with no barrier, in 6, where barriers averaged 1.0 eV. Six slower ones hadn't ended, and neither search can find a mechanism that wasn't among its routes.", "On our structures, mostly of non-metals, VASP's single points repeated 133 of r²SCAN+rVV10's barriers to 0.008 eV on average (1% of their mean size), and 159 reaction energies to 0.012 eV (1%). A finer k-mesh moved such values by under 0.01 eV on average (under 1%), and by 0.17 eV at most.", "Energies are electronic ones, extrapolated to no smearing, with no zero-point, thermal or entropy terms and no spin–orbit coupling. They hold for this slab and coverage, and the slab's size wasn't varied for this case."], "reacting_bonds": {"site_and_mechanism": "Ga(CH₃)₂ goes to the N atom and CH₃ to the Al atom", "bonds_to_form": ["Ga113–N6", "C114–Al2"], "bonds_to_break": ["Ga113–C114"]}, "outcome": "No barrier was found along this path. DFT followed it downhill to the reacted state. It starts 0.48 eV below the reactants apart, with the gas's nearest atom 3.3 Å from one of the surface's.", "values": [{"quantity": "barrier from the path's start to its end", "definition": "No saddle was found, in r²SCAN+rVV10. The other methods didn't test that.", "eV": {"r²SCAN+rVV10": 0.0}}, {"quantity": "reaction energy", "definition": "The energy of the path's end less that of the reactants apart. It's negative where the step releases energy. The product is the minimum in which this path ends, and may not be the lowest.", "eV": {"r²SCAN+rVV10": -2.51, "HSE06-D3(BJ)": -2.72, "rev-vdW-DF2": -2.25, "RPBE": -1.2, "ωB97M-V": -2.57, "r²SCAN+rVV10 on a finer k-mesh": -2.51, "r²SCAN+rVV10 in VASP": -2.54}, "agreement": "The slab's 4 methods with dispersion agree on the sign, and span 0.47 eV, or 19% of r²SCAN+rVV10's value. RPBE, without dispersion, has the same sign as r²SCAN+rVV10.", "zero_point_term_to_add_eV": {"r²SCAN+rVV10": 0.04}}, {"quantity": "reaction energy to the lowest product found", "definition": "The same equation's energy, to the lowest product of a separate search over sites and conformers, which a learned potential proposed and DFT relaxed. No path to that product was calculated. This case's series take this value. Its route or site, before it relaxed: Ga(CH₃)₂ goes to the N atom and CH₃ to the Al atom. In it Al2 is bonded to N22, N6, N23 and C114; N6 is bonded to Al27, Al2, Al26 and Ga113; Ga113 is bonded to C118, N7, N6 and C122; C114 is bonded to H116, H117, H115 and Al2. It's also held by Al3–C122.", "eV": {"r²SCAN+rVV10": -2.64, "HSE06-D3(BJ)": -2.87, "rev-vdW-DF2": -2.32, "RPBE": -1.22, "ωB97M-V": -2.67, "r²SCAN+rVV10 on a finer k-mesh": -2.64, "r²SCAN+rVV10 in VASP": -2.69}, "agreement": "The slab's 4 methods with dispersion agree on the sign, and span 0.55 eV, or 21% of r²SCAN+rVV10's value. RPBE, without dispersion, has the same sign as r²SCAN+rVV10."}], "states": {"about": "All of these are r²SCAN+rVV10's, unless a key names another method. An atom's number is its place in the cell, and a bonded neighbour is any atom within about 1.3 times the sum of the covalent radii, which at a saddle can be a mere contact. Energies count from the surface before the step, with any arriving gas far away. A slab's gap and edges are those of the whole thin slab at its k-points, surface states and underside included, so they aren't the material's own. Those points omit Γ, so they can overstate even the slab's gap, and serve only to compare states. Where a molecule has no bound empty level, its LUMO is a state of its box. The dipole is the whole cell's, and is positive where its positive end is on top.", "in_order": [{"state": "the surface before the step", "is": "a minimum", "bonded_neighbours_Å": {"Al2": "N6 1.76, N22 1.84, N23 1.84", "N6": "Al2 1.76, Al26 1.83, Al27 1.83"}, "bader_charges_e": {"Al2": 2.43, "N6": -2.42}, "gap_eV": {"r²SCAN+rVV10": 3.45, "HSE06-D3(BJ)": 4.18}, "band_edges_from_the_vacuum_eV": {"r²SCAN+rVV10": {"highest_filled": -5.82, "lowest_empty": -2.37}, "HSE06-D3(BJ)": {"highest_filled": -6.3, "lowest_empty": -2.12}}, "dipole_e_Å": 0.98}, {"state": "the arriving gas", "is": "a molecule of GaC₃H₉", "lengths_Å": {"Ga113–C114": 1.96}, "bonded_neighbours_Å": {"Ga113": "C118 1.96, C114 1.96, C122 1.96", "C114": "H116 1.09, H117 1.09, H115 1.09, Ga113 1.96"}, "bader_charges_e": {"Ga113": 1.31, "C114": -0.41}, "homo_lumo_gap_eV": {"r²SCAN+rVV10": 5.45, "HSE06-D3(BJ)": 6.18}}, {"state": "the path's start", "is": "no minimum, but the point from which DFT's free relaxation began, as the potential's search placed it", "energy_eV": -0.48, "lengths_Å": {"Ga113–N6": 3.64, "C114–Al2": 3.63, "Ga113–C114": 1.97}}, {"state": "the path's end", "is": "a minimum", "energy_eV": -2.51, "lengths_Å": {"Ga113–N6": 1.92, "C114–Al2": 2.0, "Ga113–C114": 2.8}, "bonded_neighbours_Å": {"Al2": "N22 1.90, N23 1.90, N6 1.91, C114 2.00", "N6": "Al27 1.87, Al26 1.88, Al2 1.91, Ga113 1.92", "Ga113": "N6 1.92, C122 1.95, C118 1.98", "C114": "H117 1.09, H116 1.10, H115 1.11, Al2 2.00"}, "bader_charges_e": {"Al2": 2.48, "N6": -2.27, "Ga113": 1.39, "C114": -0.73, "sum over the atoms from the gas": -0.24}, "gap_eV": {"r²SCAN+rVV10": 3.36, "HSE06-D3(BJ)": 4.12}, "dipole_e_Å": 1.03}]}, "structures": {"about": "Positions in Å of the reacting groups and the atoms that hold them, with the vacuum along +z. The slab is periodic in its plane, so two bonded atoms may be printed a cell apart. The minima and saddles are r²SCAN+rVV10's.", "the path's start": "Al2 4.66 2.57 13.57; N6 4.65 4.33 13.78; N22 3.11 1.85 12.89; N23 6.20 1.85 12.89; Al26 3.11 4.92 12.98; Al27 6.20 4.92 12.98; Ga113 4.53 3.85 17.38; C114 4.66 1.90 17.13; H115 4.64 1.50 18.16; H116 3.83 1.42 16.61; H117 5.60 1.54 16.70; C118 2.75 4.58 17.77; H119 2.36 4.07 18.65; H120 2.77 5.65 17.99; H121 2.05 4.40 16.95; C122 6.18 4.84 17.74; H123 6.71 4.35 18.56; H124 6.84 4.83 16.87; H125 6.00 5.88 18.03", "the path's end": "Al2 4.64 2.46 13.86; N6 4.66 4.37 13.77; N22 3.12 1.88 12.88; N23 6.18 1.88 12.90; Al26 3.09 4.92 12.91; Al27 6.23 4.91 12.91; Ga113 4.70 4.81 15.64; C114 4.48 2.03 15.80; H115 3.90 2.71 16.45; H116 3.95 1.08 15.87; H117 5.44 1.88 16.31; C118 3.18 5.92 16.25; H119 3.05 5.83 17.33; H120 3.37 6.98 16.06; H121 2.25 5.62 15.75; C122 6.30 4.74 16.74; H123 6.03 4.46 17.76; H124 7.06 4.06 16.35; H125 6.74 5.74 16.78"}, "run_times": ["relaxations with the learned potential PET-MAD and D3(BJ) (112 atoms): 51 s on 8 vCPUs (AMD EPYC).", "search for the step's paths with the learned potential PET-MAD and D3(BJ) (125 atoms): 6,566 s on 16 vCPUs (AMD EPYC).", "r²SCAN+rVV10 relaxation in our DFT code, with the learned potential PET-MAD choosing the steps, 5 runs (112 to 125 atoms): 76 to 232 s each on 16 vCPUs (AMD EPYC, Intel Xeon).", "r²SCAN+rVV10 single point in our DFT code, with a search for lower electronic states, 10 runs (112 to 125 atoms): 77 to 328 s each on 16 vCPUs (AMD EPYC, Intel Xeon).", "r²SCAN+rVV10 relaxation of a molecule in our DFT code, with the learned potential PET-MAD choosing the steps (13 atoms): 19 s on 8 vCPUs (AMD EPYC).", "r²SCAN+rVV10 single point of a molecule in our DFT code, with a search for lower electronic states, 2 runs (13 atoms): 30 to 37 s each on 8 vCPUs (AMD EPYC).", "r²SCAN+rVV10 search for saddles and their ends in our DFT code, with the learned potential PET-MAD choosing the steps (125 atoms): 393 s on 16 vCPUs (AMD EPYC).", "search for the lowest product with the learned potential PET-MAD and D3(BJ) (125 atoms): 610 s on 16 vCPUs (AMD EPYC).", "rev-vdW-DF2 single point in our DFT code, with a search for lower electronic states, 3 runs (112 to 125 atoms): 53 to 90 s each on 16 vCPUs (AMD EPYC).", "RPBE single point in our DFT code, with a search for lower electronic states, 3 runs (112 to 125 atoms): 42 to 68 s each on 16 vCPUs (AMD EPYC).", "HSE06-D3(BJ) single point in our DFT code, with a search for lower electronic states (125 atoms): 22 s on one H100.", "ωB97M-V single point in our DFT code, with a search for lower electronic states (125 atoms): 56 s on one H100.", "rev-vdW-DF2 single point of a molecule in our DFT code, with a search for lower electronic states (13 atoms): 15 s on 8 vCPUs (AMD EPYC).", "RPBE single point of a molecule in our DFT code, with a search for lower electronic states (13 atoms): 14 s on 8 vCPUs (AMD EPYC).", "HSE06-D3(BJ) single point of a molecule in our DFT code, with a search for lower electronic states (13 atoms): 25 s on 8 vCPUs (AMD EPYC).", "ωB97M-V single point of a molecule in our DFT code, with a search for lower electronic states (13 atoms): 55 s on 8 vCPUs (AMD EPYC).", "HSE06-D3(BJ) single point in our DFT code, with a search for lower electronic states, 2 runs (112 to 125 atoms): 16 to 18 s each on one H200.", "ωB97M-V single point in our DFT code, with a search for lower electronic states, 2 runs (112 to 125 atoms): 44 to 50 s each on one H200.", "r²SCAN+rVV10 force constants by finite differences in our DFT code, 2 runs (112 to 125 atoms): 480 to 1,797 s each on 16 vCPUs (AMD EPYC).", "r²SCAN+rVV10 force constants by finite differences in our DFT code (13 atoms): 217 s on 8 vCPUs (AMD EPYC)."]}